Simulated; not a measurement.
{"formula": "Sc6MoO12", "space_group": "R-3", "property": "Seebeck coefficient against doping and temperature", "of": {"carriers": "holes"}, "method": {"name": "Boltzmann equation at a constant relaxation time, on r²SCAN's bands with spin–orbit coupling", "program": "The DFT code and BoltzTraP2 26.3.1"}, "notes": ["BoltzTraP2 interpolated the bands from 139 k-points that symmetry leaves distinct, and misses further points near the edges by about 1 meV.", "Each mass is that of one parabolic band with as many holes and the same conductivity or Seebeck coefficient.", "The values without an axis are for grains of all orientations side by side.", "While one sign of carrier conducts, the coefficient depends on how the relaxation time changes with energy, and not on its length. The second set of values has scattering in proportion to the density of states, which in doped crystals missed measurements by more, nearly always falling short, and sometimes had the wrong sign.", "Doping only moves the Fermi level in the static crystal's bands, which is crude at 10²¹ per cm³. Phonon drag and polarons are left out, and whether the crystal can be so doped or so heated isn't calculated.", "The remaining notes are on the crystal's structure and ground state.", "The gap in r²SCAN is typically 20 to 30% too narrow, by our tests."], "caution": "Some of these results are doubtful; see the notes after them.", "structure": {"cell": {"a": 9.228, "c": 8.729}, "sites": [["Sc", "18f", 0.0336, 0.2504, 0.6391], ["Mo", "3a", 0, 0, 0], ["O", "18f", 0.0251, 0.185, 0.8798], ["O", "18f", 0.0245, 0.217, 0.3946]], "relaxed_in": "r²SCAN", "starting_structure": "a calculated one from the Alexandria database"}, "values": {"net_doping_per_cm3": [1e+18, 1e+19, 1e+20, 1e+21], "seebeck_coefficient_microvolt_per_K": {"300 K": [694, 497, 308, 144], "600 K": [793, 595, 397, 205], "900 K": [840, 642, 444, 249]}, "seebeck_coefficient_with_scattering_by_density_of_states_microvolt_per_K": {"300 K": [542, 345, 161, 59], "600 K": [691, 493, 298, 127], "900 K": [764, 566, 369, 181]}, "seebeck_coefficient_by_axis_microvolt_per_K": {"a": {"300 K": [717, 520, 330, 156], "600 K": [810, 612, 414, 221], "900 K": [858, 659, 461, 265]}, "c": {"300 K": [676, 479, 292, 134], "600 K": [775, 577, 380, 187], "900 K": [820, 622, 424, 228]}}, "conductivity_over_relaxation_time_1e18_per_ohm_m_s": {"300 K": [0.011, 0.1, 1.0, 8.3], "600 K": [0.0067, 0.067, 0.66, 6.0], "900 K": [0.0048, 0.048, 0.48, 4.5]}, "conductivity_over_relaxation_time_by_axis_1e18_per_ohm_m_s": {"a": {"300 K": [0.0068, 0.067, 0.66, 6.1], "600 K": [0.005, 0.05, 0.5, 4.7], "900 K": [0.0039, 0.039, 0.39, 3.7]}, "c": {"300 K": [0.018, 0.18, 1.7, 13], "600 K": [0.01, 0.1, 0.98, 8.6], "900 K": [0.0066, 0.066, 0.65, 5.9]}}, "fermi_level_below_the_valence_band_top_eV": {"300 K": [-0.13, -0.07, -0.01, 0.07], "600 K": [-0.35, -0.23, -0.11, 0.02], "900 K": [-0.59, -0.41, -0.23, -0.04]}, "conductivity_mass_in_electron_masses": {"300 K": [2.7, 2.7, 2.8, 3.4], "600 K": [4.2, 4.2, 4.3, 4.7], "900 K": [5.9, 5.9, 5.9, 6.3]}, "seebeck_mass_in_electron_masses": {"300 K": [4.7, 4.8, 5.1, 5.8], "600 K": [5.1, 5.1, 5.1, 5.0], "900 K": [4.9, 4.9, 4.9, 4.8]}, "highest_power_factor_over_relaxation_time_1e10_W_per_m_K2_s": {"300 K": 18, "600 K": 25, "900 K": 28}, "doping_at_that_power_factor_per_cm3": {"300 K": 8e+20, "600 K": 1e+21, "900 K": 1e+21}, "seebeck_coefficient_at_that_power_factor_microvolt_per_K": {"300 K": 158, "600 K": 205, "900 K": 249}, "gap_of_these_bands_eV": 2.8}, "ground_state": {"method": "r²SCAN", "program": "dft", "energy_above_hull_meV_per_atom": 9, "magnetic_order": "none"}, "notes_on_the_results": {"notes": ["The bands have a gap of 2.80 eV, against a gap of 2.81 eV without spin–orbit coupling.", "Within 0.3 eV of their top, the valence bands have maxima at Γ (one valley), at the zone-boundary point k = (0, 1, 0.5) (one valley, 0.04 eV lower), at the zone-boundary point k = (0.5, 0.5, 0) (3 valleys, 0.20 eV lower), at Γ (one valley, 0.21 eV lower) and further off at other points. Here k is in the reciprocal axes of the conventional cell. Valleys with a barrier of under 15 meV between them count as one.", "The highest power factor is sought among the dopings of 10¹⁷ to 10²¹ per cm³ that give the coefficient the carriers' own sign, and leave the Fermi level within 0.5 eV of the gap. At 600 and 900 K it is still rising at one of those limits."], "on_the_method": {"known_error": "In our only tests with gaps over 1 eV in r²SCAN, on three oxides and TiCoSb, whose gaps reach 2.2 eV, it fell short of all 14 measured coefficients, typically by a third."}}, "run_times": {"this_property": ["r²SCAN+SOC single point with band energies, 3 runs (19 atoms, 54 k-points): from 16 s (bands at 15 k-points) to 54 s (bands at 132 k-points) on 16 vCPUs (AMD EPYC), summing to 90 s.", "BoltzTraP2, band interpolation and Boltzmann transport (19 atoms, 15 bands, 139 irreducible k-points): 4 s on 4 vCPUs (AMD EPYC).", "BoltzTraP2, band interpolation and search for valleys (19 atoms, 15 bands, 139 irreducible k-points): 2 s on 4 vCPUs (AMD EPYC).", "Together these used 24 vCPU-minutes."]}}